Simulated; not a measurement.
{"material": "amorphous La₀.₈Ta₀.₂O₁.₇ on InGaAs₂", "family": "amorphous insulators on silicon, germanium and other cubic channels", "design": {"channel": "InGaAs2", "host": "La", "guest": "Ta", "share": 0.2, "nitrogen": 0}, "what": "band alignment of amorphous La₀.₈Ta₀.₂O₁.₇ and InGaAs₂(001), as the mean of 10 stacks", "method": "A stack is periodic, with two abrupt interfaces on InGaAs₂(001), and has no native oxide, interlayer, hydrogen or fixed charge. Both of the channel's faces end in Ga and In. The insulator has just enough extra anions to take the electrons of the faces' cut bonds. The channel is an unstrained, ordered cell of eight atoms, and not a random alloy. The insulator was melted and quenched between the faces by the learned potential PET-MAD, with every mass set to 25 u, under restraints that keep the channel whole, its back bonds free of anions, the anions apart and the film unpolarised. Then r²SCAN relaxed it for up to about eight steps at one k-point, with the channel's inner planes held, and lined up the two sides by the potentials at their atoms. The insulator's edges are medians over 6 cells of the glass alone, which PET-MAD quenched and r²SCAN relaxed. They are from PBE0 with 1/ε∞ of exact exchange, in one snapshot of PET-MAD's zero-point and 300 K vibrations. The channel's edges are HSE06's at r²SCAN's lattice, with the valence edge raised as spin–orbit coupling raises r²SCAN's. The code is our DFT code, but for the channel's lattice and spin–orbit shift and the glass's ε∞, which are VASP's. The optical permittivity is from r²SCAN in VASP.", "check_against_measurements": {"summary": "This method failed its check, against internal photoemission from one group on 12 channels and photoemission from seven groups on silicon. Between channels, a change in the insulator's conduction edge over the channel's valence edge was 0.68 eV off (root mean square), where 0.5 was allowed and predicting no change gives 0.70. A change of insulator was 0.69 eV off for electrons, against 0.64, and 0.87 for holes, against 0.92. Without silica, both were about twice as far off as predicting no change. Against internal photoemission, the conduction edges of insulators other than silica lay 0.5 eV too low on silicon, on average, and 0.5 eV too high on germanium. Barriers for holes were 0.7 eV too high on average, and Al₂O₃'s and HfO₂'s on silicon 0.9 to 2.3 eV too high. Nine of the alloy channels weren't compared, SiGe among them. The channel's gap, which the barrier for electrons subtracts, is unchecked, as are the density, the permittivity and the bonds.", "properties": {}}, "caveats": ["The potential feels no long-range field, and it sets where the ions near the interface end up, and so the interface's dipole. Melting eight pairs again in r²SCAN moved their mean barriers by up to 0.7 eV, and the standard errors leave that out.", "A stack has a gap if r²SCAN gives it over 0.3 eV at its one k-point. The others are averaged in, and the mean is unsound if they are the majority.", "By our own rule, a cell is partly crystallised if its cations' strongest Bragg peak is over half a perfect crystal's. Glassy ones have 0.15 to 0.4 of it, and some lie between.", "The hybrid's gaps of these glasses can miss those of real films by about 2 eV either way. Silica's is 9.9 eV against a measured 8.9 (Afanas'ev and Stesmans, 2000)."], "percent_of_stacks_with_a_gap": 100.0, "channel_gap_ev": 0.52, "values": {"electron_barrier_ev": 2.931, "hole_barrier_ev": 2.033, "insulator_gap_ev": 5.485, "density_g_cm3": 6.634, "optical_permittivity": 4.224}, "standard_errors_of_sampling": {"electron_barrier_ev": 0.131, "hole_barrier_ev": 0.087, "insulator_gap_ev": 0.103, "density_g_cm3": 0.084, "optical_permittivity": 0.063}, "standard_deviation_between_stacks_ev": 0.26, "with_the_glass_edges_from": {"r2scan": {"electron_barrier_ev": 2.399, "hole_barrier_ev": 1.22}, "hse06": {"electron_barrier_ev": 2.786, "hole_barrier_ev": 1.884}, "dielectric_dependent_pbe0_at_rest": {"electron_barrier_ev": 3.091, "hole_barrier_ev": 2.186}}, "partly_crystallised_but_counted_with_the_rest": {"stacks": "0 of 10", "cells_of_the_glass": "2 of 6"}, "definitions": "The barrier for holes is the channel's valence edge less the insulator's, and that for electrons is the insulator's conduction edge less the channel's. By our own rule, the glass's valence edge passes over one filled level for every 20 anions, which in oxides usually puts it 0.2 to 0.7 eV under the highest, and with nitrogen can put it further. Its conduction edge passes over up to as many empty levels that are spread over fewer than ten atoms.", "run_times": ["r²SCAN and HSE06 on the channel's crystal in our DFT code (8 atoms): 279 s on 16 vCPUs (AMD EPYC).", "melt, quench and vibrations of the glass with PET-MAD, 6 runs (92 atoms): 777 to 932 s each on 4 vCPUs (Intel Xeon).", "r²SCAN relaxation of the glass in our DFT code, 6 runs (92 atoms): 192 to 1,017 s each on 16 vCPUs (AMD EPYC, Intel Xeon).", "levels of the glass in our DFT code, once with HSE06 and twice with dielectric-dependent PBE0, 6 runs (92 atoms): 218 to 322 s each on 16 vCPUs (AMD EPYC).", "melt and quench of the insulator on the channel with PET-MAD, 10 runs (224 atoms): 436 to 1,439 s each on 16 vCPUs (AMD EPYC, Intel Xeon).", "r²SCAN relaxation of the stack in our DFT code, 10 runs (224 atoms): 288 to 660 s each on 16 vCPUs (AMD EPYC, Intel Xeon)."]}